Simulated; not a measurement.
{"formula": "SrTiF6", "space_group": "Fm-3m", "property": "Seebeck coefficient against doping and temperature", "of": {"carriers": "holes"}, "method": {"name": "Boltzmann equation at a constant relaxation time, on r²SCAN's bands with spin–orbit coupling", "program": "The DFT code and BoltzTraP2 26.3.1", "known_error": "In our only tests with gaps over 1 eV in r²SCAN, on three oxides and TiCoSb, whose gaps reach 2.2 eV, it fell short of all 14 measured coefficients, typically by a third."}, "notes": ["BoltzTraP2 interpolated the bands from 23 k-points that symmetry leaves distinct, and misses further points near the edges by about 2 meV.", "Each mass is that of one parabolic band with as many holes and the same conductivity or Seebeck coefficient.", "While one sign of carrier conducts, the coefficient depends on how the relaxation time changes with energy, and not on its length. The second set of values has scattering in proportion to the density of states, which in doped crystals missed measurements by more, nearly always falling short, and sometimes had the wrong sign.", "Doping only moves the Fermi level in the static crystal's bands, which is crude at 10²¹ per cm³. Phonon drag and polarons are left out, and whether the crystal can be so doped or so heated isn't calculated.", "The remaining notes are on the crystal's structure and ground state.", "The gap of a halide in r²SCAN is typically 25 to 35% too narrow, by our tests."], "caution": "Some of these results are doubtful; see the notes after them.", "structure": {"cell": {"a": 8.571}, "sites": [["Sr", "4a", 0, 0, 0], ["Ti", "4b", 0.5, 0.5, 0.5], ["F", "24e", 0.2817, 0, 0]], "relaxed_in": "r²SCAN", "starting_structure": "a calculated one, made by putting other elements into a structure from the Materials Project or the Crystallography Open Database and relaxing it with the learned potential PET-OMat"}, "values": {"net_doping_per_cm3": [1e+18, 1e+19, 1e+20, 1e+21], "seebeck_coefficient_microvolt_per_K": {"300 K": [853, 654, 456, 258], "600 K": [898, 699, 501, 302], "900 K": [913, 715, 516, 317]}, "seebeck_coefficient_with_scattering_by_density_of_states_microvolt_per_K": {"300 K": [830, 631, 433, 238], "600 K": [899, 700, 502, 304], "900 K": [924, 725, 527, 328]}, "conductivity_over_relaxation_time_1e18_per_ohm_m_s": {"300 K": [0.0032, 0.032, 0.32, 3.1], "600 K": [0.0023, 0.023, 0.23, 2.3], "900 K": [0.0018, 0.018, 0.18, 1.8]}, "fermi_level_below_the_valence_band_top_eV": {"300 K": [-0.2, -0.14, -0.08, -0.02], "600 K": [-0.45, -0.33, -0.21, -0.09], "900 K": [-0.71, -0.54, -0.36, -0.18]}, "conductivity_mass_in_electron_masses": {"300 K": [8.9, 8.9, 8.9, 9.1], "600 K": [12, 12, 12, 12], "900 K": [15, 15, 15, 16]}, "seebeck_mass_in_electron_masses": {"300 K": [16, 16, 16, 16], "600 K": [11, 11, 11, 11], "900 K": [8.6, 8.6, 8.6, 8.4]}, "highest_power_factor_over_relaxation_time_1e10_W_per_m_K2_s": {"300 K": 21, "600 K": 21, "900 K": 18}, "doping_at_that_power_factor_per_cm3": {"300 K": 1e+21, "600 K": 1e+21, "900 K": 1e+21}, "seebeck_coefficient_at_that_power_factor_microvolt_per_K": {"300 K": 258, "600 K": 302, "900 K": 317}, "gap_of_these_bands_eV": 5.46}, "ground_state": {"method": "r²SCAN", "program": "dft", "energy_above_hull_meV_per_atom": 14, "magnetic_order": "none"}, "notes_on_the_results": {"notes": ["The holes are so heavy that they may hop rather than move in bands, which the calculation assumes.", "The bands have a gap of 5.46 eV, against a gap of 5.49 eV without spin–orbit coupling.", "Within 0.3 eV of their top, the valence bands have maxima at Γ (one valley, shared by 2 bands) and at Γ (one valley, 0.03 eV lower).", "The highest power factor is sought among the dopings of 10¹⁷ to 10²¹ per cm³ that give the coefficient the carriers' own sign, and leave the Fermi level within 0.5 eV of the gap. At 300, 600 and 900 K it is still rising at one of those limits.", "The remaining notes are on the crystal's structure and ground state.", "The crystal lies 14 meV per atom above another structure of this formula, one built by analogy with a form of BaTiF₆, in space group R-3m."]}, "run_times": {"this_property": ["r²SCAN+SOC single point with band energies (8 atoms, 4×4×4 k-mesh, bands at 16 k-points): 9 s on 4 vCPUs (AMD EPYC).", "r²SCAN+SOC single point with band energies (8 atoms, 4×4×4 k-mesh, bands at 27 k-points): 8 s on 16 vCPUs (Intel Xeon).", "BoltzTraP2, band interpolation and Boltzmann transport (8 atoms, 12 bands, 23 irreducible k-points): 5 s on 4 vCPUs (AMD EPYC).", "BoltzTraP2, band interpolation and search for valleys (8 atoms, 12 bands, 23 irreducible k-points): 3 s on 4 vCPUs (AMD EPYC).", "Together these used 3.3 vCPU-minutes."]}}